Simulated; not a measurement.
{"formula": "TeO2", "space_group": "Pnma", "property": "infrared spectrum", "method": {"name": "r²SCAN+rVV10, from the harmonic vibrations at Γ and the Born charges, with the response to a field in r²SCAN", "program": "dft", "known_error": "In our tests of r²SCAN on 200 measured infrared and Raman lines of 41 crystals, half of the frequencies were within 1.6% and nine in ten within 7%, soft ones worst, but no intensity was compared with a measurement."}, "notes": ["By symmetry, the optical modes are 6Ag + 3B1g + 6B2g + 3B3g, seen in Raman spectra alone; 5B1u + 2B2u + 5B3u, seen in infrared spectra alone; and 3Au, seen in neither.", "Only a few kinds of bond are examined in naming a mode's motion, so it may also stretch others.", "The lines are at their harmonic, transverse frequencies. Stability away from Γ wasn't calculated. Intensities are areas, averaged over directions and for a mole of the formula as it's written. A relative one has the largest as 100, and is null where symmetry forbids the line. Brackets give the direction of the field that is absorbed. Only the main shares of the kinetic energy are given.", "The values leave out spin–orbit coupling.", "The remaining notes are on the crystal's structure and ground state.", "The gap in r²SCAN+rVV10 is typically 20 to 30% too narrow, by our tests."], "caution": "Some of these results are doubtful; see the notes after them.", "values": {"infrared_active_lines": 12, "strongest_line_cm-1": 94, "its_intensity_km_per_mol": 1378, "total_intensity_km_per_mol": 3284, "highest_polar_longitudinal_frequency_cm-1": 807, "lines": [{"frequency_cm-1": 11, "symmetry": "Au", "relative_intensity": null, "raman_active": false, "kinetic_energy": "Te 90%"}, {"frequency_cm-1": 42, "symmetry": "B1u (∥ c)", "relative_intensity": 0, "raman_active": false, "kinetic_energy": "Te 82%, O 18%"}, {"frequency_cm-1": 52, "symmetry": "B1g", "relative_intensity": null, "raman_active": true, "kinetic_energy": "Te 96%"}, {"frequency_cm-1": 52, "symmetry": "B3g", "relative_intensity": null, "raman_active": true, "kinetic_energy": "Te 97%"}, {"frequency_cm-1": 82, "symmetry": "B3u (∥ a)", "relative_intensity": 0, "raman_active": false, "kinetic_energy": "Te 81%, O 19%"}, {"frequency_cm-1": 94, "symmetry": "B2u (∥ b)", "relative_intensity": 100, "raman_active": false, "kinetic_energy": "O 81%, Te 19%", "motion": "stretches Te–O"}, {"frequency_cm-1": 126, "symmetry": "Au", "relative_intensity": null, "raman_active": false, "kinetic_energy": "O 91%"}, {"frequency_cm-1": 142, "symmetry": "Ag", "relative_intensity": null, "raman_active": true, "kinetic_energy": "Te 74%, O 26%"}, {"frequency_cm-1": 152, "symmetry": "B3u (∥ a)", "relative_intensity": 23, "raman_active": false, "kinetic_energy": "O 88%"}, {"frequency_cm-1": 170, "symmetry": "B1u (∥ c)", "relative_intensity": 0, "raman_active": false, "kinetic_energy": "O 89%"}, {"frequency_cm-1": 171, "symmetry": "B2g", "relative_intensity": null, "raman_active": true, "kinetic_energy": "Te 80%, O 20%"}, {"frequency_cm-1": 208, "symmetry": "Ag", "relative_intensity": null, "raman_active": true, "kinetic_energy": "Te 78%, O 22%"}, {"frequency_cm-1": 211, "symmetry": "B2g", "relative_intensity": null, "raman_active": true, "kinetic_energy": "Te 72%, O 28%"}, {"frequency_cm-1": 250, "symmetry": "Ag", "relative_intensity": null, "raman_active": true, "kinetic_energy": "O 81%, Te 19%"}, {"frequency_cm-1": 253, "symmetry": "B2g", "relative_intensity": null, "raman_active": true, "kinetic_energy": "O 78%, Te 22%"}, {"frequency_cm-1": 313, "symmetry": "Ag", "relative_intensity": null, "raman_active": true, "kinetic_energy": "O 80%, Te 20%"}, {"frequency_cm-1": 314, "symmetry": "B1g", "relative_intensity": null, "raman_active": true, "kinetic_energy": "O 96%"}, {"frequency_cm-1": 321, "symmetry": "B3g", "relative_intensity": null, "raman_active": true, "kinetic_energy": "O 97%"}, {"frequency_cm-1": 331, "symmetry": "B2g", "relative_intensity": null, "raman_active": true, "kinetic_energy": "O 84%, Te 16%"}, {"frequency_cm-1": 346, "symmetry": "B1u (∥ c)", "relative_intensity": 6, "raman_active": false, "kinetic_energy": "O 89%"}, {"frequency_cm-1": 355, "symmetry": "Au", "relative_intensity": null, "raman_active": false, "kinetic_energy": "O 99%", "motion": "stretches Te–O"}, {"frequency_cm-1": 364, "symmetry": "B2u (∥ b)", "relative_intensity": 29, "raman_active": false, "kinetic_energy": "O 99%", "motion": "stretches Te–O"}, {"frequency_cm-1": 367, "symmetry": "B3u (∥ a)", "relative_intensity": 14, "raman_active": false, "kinetic_energy": "O 91%"}, {"frequency_cm-1": 507, "symmetry": "B3u (∥ a)", "relative_intensity": 44, "raman_active": false, "kinetic_energy": "O 93%", "motion": "stretches Te–O"}, {"frequency_cm-1": 522, "symmetry": "B1u (∥ c)", "relative_intensity": 0, "raman_active": false, "kinetic_energy": "O 93%", "motion": "stretches Te–O"}, {"frequency_cm-1": 616, "symmetry": "Ag", "relative_intensity": null, "raman_active": true, "kinetic_energy": "O 100%", "motion": "stretches Te–O"}, {"frequency_cm-1": 617, "symmetry": "B2g", "relative_intensity": null, "raman_active": true, "kinetic_energy": "O 100%", "motion": "stretches Te–O"}, {"frequency_cm-1": 716, "symmetry": "B1g", "relative_intensity": null, "raman_active": true, "kinetic_energy": "O 100%", "motion": "stretches Te–O"}, {"frequency_cm-1": 716, "symmetry": "B3g", "relative_intensity": null, "raman_active": true, "kinetic_energy": "O 100%", "motion": "stretches Te–O"}, {"frequency_cm-1": 718, "symmetry": "Ag", "relative_intensity": null, "raman_active": true, "kinetic_energy": "O 91%", "motion": "stretches Te–O"}, {"frequency_cm-1": 732, "symmetry": "B2g", "relative_intensity": null, "raman_active": true, "kinetic_energy": "O 90%", "motion": "stretches Te–O"}, {"frequency_cm-1": 742, "symmetry": "B1u (∥ c)", "relative_intensity": 14, "raman_active": false, "kinetic_energy": "O 90%", "motion": "stretches Te–O"}, {"frequency_cm-1": 786, "symmetry": "B3u (∥ a)", "relative_intensity": 6, "raman_active": false, "kinetic_energy": "O 89%", "motion": "stretches Te–O"}]}, "structure": {"cell": {"a": 5.367, "b": 3.901, "c": 8.111}, "sites": [["Te", "4c", 0.2408, 0.25, 0.0697], ["O", "4c", 0.3827, 0.25, 0.5123], ["O", "4c", 0.4177, 0.25, 0.875]], "relaxed_in": "r²SCAN+rVV10", "starting_structure": "a calculated one from the Alexandria database"}, "ground_state": {"method": "r²SCAN+rVV10", "program": "dft", "energy_above_hull_meV_per_atom": 69, "magnetic_order": "none"}, "notes_on_the_results": {"notes": ["The Born charges, as means over directions and each element's atoms, are 4.85 for Te and −2.42 for O. A line's dipole needn't follow from the mean Born charges, since their principal values run from 2.64 to 6.55 for Te and from −4.38 to −0.76 for O.", "The lowest vibration at Γ, at 11 cm⁻¹, is too near zero to tell whether the crystal would distort.", "The remaining notes are on the crystal's structure and ground state.", "The crystal lies 69 meV per atom above another structure of this formula, a measured one (COD 1530871) in space group P4_32_12, whose strongest bonds, judged by their lengths, form a three-dimensional network."]}, "run_times": {"this_property": ["r²SCAN+rVV10 finite-difference Γ-point phonons with their ground state (12 atoms, 48 k-points): 53 s on 16 vCPUs (Intel Xeon).", "r²SCAN DFPT permittivity and Born charges with their ground state (12 atoms, 48 k-points, further k-points of its own for the field's response): 13 s on 16 vCPUs (AMD EPYC).", "Together these used 18 vCPU-minutes."]}}